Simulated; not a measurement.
{"material": "amorphous Hf₇₅Sr₁₉Al₆ oxynitride with 28% N", "nominal_atomic_percent": {"Al": 2.34, "Hf": 29.28, "N": 17.07, "O": 43.89, "Sr": 7.42}, "how_its_cells_were_made": "The learned potential PET-MAD-S 1.6 cooled 6 melts of about 102 atoms (starting temperature 4400 to 4500 K) at 98 to 99 K/ps, with its pressure corrected to DFT's, to 45% of their starting temperature, and then to 300 K in a few ps. VASP, in r²SCAN+rVV10 without spin, then relaxed each glass's atoms and volume at 0 K. Springs kept the hot anions from pairing. So fast a quench leaves more disorder than a real glass has, and the composition may really crystallise or unmix.", "cell": "Number 2 of 6. One cell's values scatter about the glass's.", "atoms_in_the_cell": {"Al": 2, "Hf": 31, "N": 18, "O": 46, "Sr": 8}, "structure": {"method": "A learned potential's quench, last relaxed in r²SCAN+rVV10 by our DFT code.", "cubic_cell_side_angstrom": 11.32, "positions_angstrom": {"Al": [[5.98, 10.75, 6.67], [5.43, 3.72, 10.96]], "Hf": [[3.35, 8.3, 6.22], [1.93, 6.45, 3.91], [2.59, 2.79, 5.45], [10.22, 3.0, 6.17], [5.94, 9.69, 0.64], [9.06, 1.61, 3.59], [10.9, 6.69, 1.49], [4.29, 6.43, 9.36], [6.37, 2.03, 5.61], [5.32, 7.56, 3.41], [1.8, 5.33, 6.87], [10.53, 9.16, 3.68], [6.85, 1.29, 1.45], [7.41, 7.33, 10.52], [9.14, 9.8, 0.6], [8.85, 3.79, 0.39], [4.18, 11.04, 3.79], [9.39, 10.9, 6.21], [0.2, 8.52, 6.98], [7.91, 6.64, 1.95], [10.81, 0.98, 0.74], [3.51, 0.99, 0.57], [9.92, 5.4, 8.95], [11.21, 3.65, 2.66], [1.18, 6.73, 9.91], [7.19, 10.1, 3.73], [1.36, 11.3, 6.61], [7.35, 4.48, 8.25], [1.08, 0.51, 3.6], [4.29, 2.19, 8.26], [4.71, 4.91, 6.2]], "N": [[5.93, 11.26, 4.9], [1.3, 7.16, 5.83], [0.94, 5.32, 2.56], [5.75, 1.06, 7.42], [8.1, 6.41, 8.85], [9.2, 7.76, 0.56], [8.82, 3.7, 9.67], [6.33, 7.77, 1.34], [9.84, 3.45, 4.27], [4.63, 2.9, 5.12], [9.28, 4.56, 7.1], [2.07, 9.52, 7.25], [9.05, 10.84, 4.18], [2.8, 4.91, 5.0], [10.78, 10.35, 1.88], [7.53, 10.59, 1.74], [8.85, 1.88, 1.47], [3.4, 3.91, 7.47]], "O": [[7.09, 2.11, 3.58], [3.99, 10.31, 0.24], [5.82, 3.23, 9.31], [6.98, 8.31, 4.48], [4.88, 6.87, 5.35], [2.44, 1.42, 7.42], [11.0, 3.12, 0.62], [5.68, 5.72, 7.92], [5.08, 5.43, 10.91], [10.83, 5.68, 10.86], [6.72, 3.25, 0.76], [6.69, 3.99, 6.31], [2.85, 7.88, 9.81], [1.49, 1.14, 0.26], [2.67, 0.6, 5.0], [4.02, 3.05, 0.56], [3.52, 6.9, 2.7], [0.67, 7.93, 2.98], [8.6, 1.56, 6.11], [3.56, 1.28, 9.86], [7.51, 9.48, 10.57], [1.22, 7.28, 0.49], [11.09, 7.54, 8.61], [9.77, 11.31, 10.67], [0.82, 3.55, 6.37], [5.59, 7.96, 9.69], [4.95, 9.37, 7.06], [9.43, 7.43, 3.2], [3.54, 9.13, 4.41], [6.06, 0.55, 11.12], [0.67, 10.17, 4.73], [0.6, 5.11, 8.5], [5.23, 9.63, 2.69], [9.89, 8.8, 5.77], [7.74, 5.57, 0.26], [6.55, 5.8, 3.31], [2.57, 5.29, 10.05], [9.57, 5.03, 2.0], [3.34, 6.61, 7.47], [1.6, 2.6, 3.65], [7.68, 10.3, 7.12], [10.95, 1.51, 2.74], [2.58, 11.3, 2.41], [4.9, 1.07, 2.28], [10.93, 10.58, 7.48], [11.15, 1.08, 5.59]], "Sr": [[7.69, 0.65, 9.32], [6.88, 7.84, 7.09], [3.74, 10.01, 9.16], [8.64, 5.6, 4.86], [1.43, 3.09, 9.79], [2.35, 9.02, 1.55], [5.22, 3.7, 2.87], [2.95, 5.27, 1.0]]}}, "density": {"method": "The volume that VASP's r²SCAN+rVV10 gave after the learned potential's quench.", "known_error": "It was 4% from the measured density (root mean square) in 45 oxide glasses and dense films.", "g_per_cm3": 8.33}, "thermal_conductivity": {"method": "Calculated by the harmonic theory of Allen and Feldman, in r²SCAN+rVV10 without spin, by our plane-wave PAW DFT code. That relaxed the cell's atoms again at its volume, to 0.003 eV/Å, and found its force constants by perturbation theory, at 500 eV and Γ. They were interpolated to 4×4×4 wavevectors, with the long-ranged forces of the Born charges. A mode's diffusivity sums its couplings to the others by the heat flux, and we gave that sum's delta function a Gaussian's standard deviation of 1 meV, which is four spacings of the lower half of the modes. The modes have Bose–Einstein statistics, and the structure is frozen at every temperature. Anharmonicity, the long free paths of sound waves, any electrons' heat and a film's interfaces are left out.", "known_error": "It usually reads low, and it failed its check on films. For about 55 bulk oxide glasses at room temperature, it gave a median 0.8 of the measured value, and 0.65 to 1.1 for eight in ten. About a quarter of those were measured as diffusivities, which we multiplied by our own heat capacities. For 19 oxide and nitride films the median was 0.8 too, but that range was 0.5 to 1.6, and it predicted the changes between one laboratory's films no better than assuming none. In–Zn and In–Ga–Zn oxides read 0.45 to 0.75, and no oxide of Hf or Zr could be checked. Other temperatures are nearly unchecked, and the cold values can be much lower still, as Si₃N₄'s was at 100 K.", "at_300_k_w_per_m_k": 0.735, "along_x_y_and_z_at_300_k_w_per_m_k": [0.801, 0.732, 0.673], "by_temperature_w_per_m_k": {"100 K": 0.377, "150 K": 0.508, "200 K": 0.609, "250 K": 0.683, "300 K": 0.735, "400 K": 0.801, "500 K": 0.838, "600 K": 0.859}}, "dielectric_response": {"method": "Perturbation theory in r²SCAN+rVV10 by our DFT code, on a shifted 2×2×2 mesh, with the ions' part from the harmonic modes at Γ. One soft mode can dominate that part in a cell.", "known_error": "These weren't themselves checked against measurements. In 356 oxide cells both constants were a median 2% above those of a method in VASP, whose static constant erred by about 25% against measured oxides. That one was 1.6 to 1.8 times too high for five of nine films with much La or Zr, and only 0.4 to 0.6 of the four highest measured constants, those of Nb₂O₅, SrTa₂O₆, LaLuO₃ and a bismuth borate.", "electronic_dielectric_constant": 4.75, "static_dielectric_constant": 22.1, "mean_born_charges_e": {"Al": 2.83, "Hf": 4.66, "N": -3.08, "O": -2.53, "Sr": 2.68}}, "run_times": ["r²SCAN+rVV10 relaxation, perturbation theory with a field and Allen–Feldman sums in our DFT code (105 atoms): 1,025 s on 16 vCPUs (AMD EPYC)."]}